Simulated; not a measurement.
{"series": "Ions by the loss of CO from Mn(CO)2X, in the gas", "what_changes": "the ligand X", "about": "These values are gathered from the members' own records, and the series may have further members that aren't given here. A pair of members is compared in the methods that have both. The methods disagree on it if two put it in opposite orders, each by more than any stated margin, and it's otherwise too close to tell if one is within that margin. Signs are counted likewise. A percentage is null where the mean size is within the margin. Agreement between methods doesn't show that they're right.", "quantities": [{"quantity": "the threshold at 0 K of dissociative ionisation, in eV", "methods_and_checks": ["A threshold is the least energy that an electron has to bring for the parts at rest, with no barrier or resonance calculated, and a negative one means that the step gives out energy. Single points in PySCF, in a triple-zeta basis with diffuse functions (quadruple zeta for CCSD(T)), on ωB97X-D3(BJ) structures, with a shared spin–orbit shift and, unless the value is vertical, zero-point energy. A member may never have been made. Each ion has the lowest form that any start reached. Other isomers weren't searched for, and may lie lower. The check that follows covers only the members that are marked as within it. On 16 measured thresholds of dissociative ionisation (of halomethanes, three hydrides and three carbonyls), ωB97M-V is off by a mean of 0.25 eV (2.1%), which passes the limit of 3% that was set beforehand, as do its trends."], "members": [{"member": "e⁻ + Mn(MeCp)(CO)2 → Mn(MeCp)(CO)⁺ + CO + 2 e⁻ (X = MeCp, methylcyclopentadienyl)", "note": "The methods disagree on the spin of Mn(MeCp)(CO)2: the singlet is lower in B2GP-PLYP-D3(BJ), by up to 0.26 eV. The relaxed Mn(MeCp)(CO)2 is taken as the triplet in every method. In the reference determinant of B2GP-PLYP-D3(BJ), Mn(MeCp)(CO)2 is a mixture of spins (⟨S²⟩ is 2.27, against 2.00 for a pure triplet), which makes B2GP-PLYP-D3(BJ) less sure.", "ωB97M-V": 6.99, "PBE0-D3(BJ)": 7.22, "r²SCAN-D4": 8.06, "B2GP-PLYP-D3(BJ)": 7.47}, {"member": "e⁻ + MnH(CO)2 → MnH(CO)⁺ + CO + 2 e⁻ (X = H)", "note": "The methods disagree on the spin of MnH(CO)2: the triplet is lower in r²SCAN-D4 and B2GP-PLYP-D3(BJ), by up to 0.12 eV. The relaxed MnH(CO)2 is taken as the quintet in every method. In the reference determinant of B2GP-PLYP-D3(BJ), MnH(CO)2 is a mixture of spins (⟨S²⟩ is 6.59, against 6.00 for a pure quintet), which makes B2GP-PLYP-D3(BJ) less sure.", "ωB97M-V": 7.34, "PBE0-D3(BJ)": 7.64, "r²SCAN-D4": 8.04, "B2GP-PLYP-D3(BJ)": 7.07, "CCSD(T)": 7.18}, {"member": "e⁻ + MnMe(CO)2 → MnMe(CO)⁺ + CO + 2 e⁻ (X = Me)", "note": "In the reference determinant of B2GP-PLYP-D3(BJ), MnMe(CO)2 is a mixture of spins (⟨S²⟩ is 6.60, against 6.00 for a pure quintet), which makes B2GP-PLYP-D3(BJ) less sure.", "ωB97M-V": 7.02, "PBE0-D3(BJ)": 7.28, "r²SCAN-D4": 7.64, "B2GP-PLYP-D3(BJ)": 6.77, "CCSD(T)": 6.88}, {"member": "e⁻ + MnCl(CO)2 → MnCl(CO)⁺ + CO + 2 e⁻ (X = Cl)", "note": "In the reference determinant of B2GP-PLYP-D3(BJ), MnCl(CO)2 is a mixture of spins (⟨S²⟩ is 6.59, against 6.00 for a pure quintet), which makes B2GP-PLYP-D3(BJ) less sure.", "ωB97M-V": 7.73, "PBE0-D3(BJ)": 8.01, "r²SCAN-D4": 8.34, "B2GP-PLYP-D3(BJ)": 7.51, "CCSD(T)": 7.59}, {"member": "e⁻ + MnBr(CO)2 → MnBr(CO)⁺ + CO + 2 e⁻ (X = Br)", "note": "In the reference determinant of B2GP-PLYP-D3(BJ), MnBr(CO)2 is a mixture of spins (⟨S²⟩ is 6.58, against 6.00 for a pure quintet), which makes B2GP-PLYP-D3(BJ) less sure.", "ωB97M-V": 7.72, "PBE0-D3(BJ)": 7.98, "r²SCAN-D4": 8.31, "B2GP-PLYP-D3(BJ)": 7.5, "CCSD(T)": 7.58}, {"member": "e⁻ + MnI(CO)2 → MnI(CO)⁺ + CO + 2 e⁻ (X = I)", "note": "In the reference determinant of B2GP-PLYP-D3(BJ), MnI(CO)2 is a mixture of spins (⟨S²⟩ is 6.57, against 6.00 for a pure quintet), which makes B2GP-PLYP-D3(BJ) less sure.", "ωB97M-V": 7.7, "PBE0-D3(BJ)": 7.93, "r²SCAN-D4": 8.24, "B2GP-PLYP-D3(BJ)": 7.46, "CCSD(T)": 7.54}], "agreement": {"margin": 0.05, "all methods": {"on_each_member's_sign": {"agree": 6, "disagree": 0}, "on_each_pair's_order": {"agree": 7, "disagree": 2, "too_close_to_tell": 6}}, "PBE0-D3(BJ) against ωB97M-V": {"on_each_member's_sign": {"agree": 6, "disagree": 0}, "on_each_pair's_order": {"agree": 11, "disagree": 0, "too_close_to_tell": 4}, "mean_difference": 0.26, "mean_absolute_difference_as_percent_of_the_mean_size": 3.5, "mean_absolute_difference_in_changes_between_members_as_percent_of_their_mean_size": 8.1}, "r²SCAN-D4 against ωB97M-V": {"on_each_member's_sign": {"agree": 6, "disagree": 0}, "on_each_pair's_order": {"agree": 10, "disagree": 0, "too_close_to_tell": 5}, "mean_difference": 0.688, "mean_absolute_difference_as_percent_of_the_mean_size": 9.3, "mean_absolute_difference_in_changes_between_members_as_percent_of_their_mean_size": 48.5}, "B2GP-PLYP-D3(BJ) against ωB97M-V": {"on_each_member's_sign": {"agree": 6, "disagree": 0}, "on_each_pair's_order": {"agree": 7, "disagree": 1, "too_close_to_tell": 7}, "mean_difference": -0.12, "mean_absolute_difference_as_percent_of_the_mean_size": 3.8, "mean_absolute_difference_in_changes_between_members_as_percent_of_their_mean_size": 62.7}, "CCSD(T) against ωB97M-V": {"on_each_member's_sign": {"agree": 5, "disagree": 0}, "on_each_pair's_order": {"agree": 7, "disagree": 0, "too_close_to_tell": 3}, "mean_difference": -0.148, "mean_absolute_difference_as_percent_of_the_mean_size": 2.0, "mean_absolute_difference_in_changes_between_members_as_percent_of_their_mean_size": 3.3}}}, {"quantity": "the threshold at 0 K of dissociative attachment, with the electron on what remains, in eV"}]}